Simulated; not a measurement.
{"formula": "Na4PuO4(OH)3·2H2O", "space_group": "P-1", "property": "magnetic ground state among collinear orders", "method": {"name": "r²SCAN+U (U = 1 eV on Pu)", "program": "dft", "known_error": "Our tests don't give its error for the magnetic order of a compound of Np or Pu, and it can choose the wrong order, or give one to a crystal that really has none."}, "notes": ["The moments are spins alone, and a site's is that within a sphere whose radius is about 0.4 of its atom's shortest bond.", "A label such as O2 counts that element's sites, in the structure's order.", "The values with spin–orbit coupling rest on a further run, with no atom moved and the spins started along c. All the others leave it out.", "The moments on plutonium are the spins alone, without the orbital moment, which opposes the spin and is usually as large or larger. The real moments on plutonium, and their order, may be quite different, or they may vanish.", "This is the lowest state found from 17 collinear starts.", "With spin–orbit coupling a gap in r²SCAN+U is usually too narrow, so it needn't be nearer the real one than the gap without."], "caution": "Some of these results are doubtful; see the notes after them.", "structure": {"cell": {"a": 5.903, "b": 8.034, "c": 10.827, "alpha": 104.4, "beta": 101.23, "gamma": 106.4}, "sites": [["Na", "2i", 0.0238, 0.2189, 0.0932], ["Na", "2i", 0.1139, 0.352, 0.4252], ["Na", "2i", 0.2894, 0.033, 0.584], ["Na", "2i", 0.4464, 0.1588, 0.9244], ["Pu", "2i", 0.1353, 0.9141, 0.2483], ["O", "2i", 0.017, 0.1981, 0.5966], ["O", "2i", 0.0784, 0.9479, 0.747], ["O", "2i", 0.1082, 0.2721, 0.8961], ["O", "2i", 0.2511, 0.5808, 0.6373], ["O", "2i", 0.2561, 0.6325, 0.8836], ["O", "2i", 0.2915, 0.0362, 0.0932], ["O", "2i", 0.3156, 0.4509, 0.2794], ["O", "2i", 0.3515, 0.7809, 0.2408], ["O", "2i", 0.3776, 0.1031, 0.3916], ["H", "2i", 0.0875, 0.3306, 0.6316], ["H", "2i", 0.2054, 0.5099, 0.8912], ["H", "2i", 0.2535, 0.6135, 0.7865], ["H", "2i", 0.3518, 0.6878, 0.6223], ["H", "2i", 0.3264, 0.5689, 0.2669], ["H", "2i", 0.4273, 0.1471, 0.1474], ["H", "2i", 0.4889, 0.4546, 0.3102]], "relaxed_in": "r²SCAN+U (U = 1 eV on Pu)", "starting_structure": "a measured one from the Crystallography Open Database"}, "values": {"magnetic_order": "ferromagnetic", "kind_of_order_is_decided_in_this_method": false, "net_moment_μB_per_formula_unit": 1.0, "magnetisation_T": 0.051, "site_moments_μB": {"Pu": 1.01, "O2": -0.06, "O3": -0.05, "O8": -0.05, "O9": -0.05}, "with_spin_orbit": {"sizes_of_spin_moments_μB": {"Pu": 0.93}, "net_spin_moment_μB_per_formula_unit": 0.94}, "without_it_on_the_same_k_points": {"sizes_of_spin_moments_μB": {"Pu": 1.01}, "net_spin_moment_μB_per_formula_unit": 1.0}}, "ground_state": {"method": "r²SCAN+U", "program": "dft", "energy_above_hull_meV_per_atom": 0}, "notes_on_the_results": {"notes": ["The lowest orders that were compared lie within 1 meV per magnetic atom of each other, so in this method the crystal would order only below about 10 K, if at all, unless other pairs of spins couple more strongly.", "The magnetic order is undecided, since the lowest states are too close to rank with confidence. One of them has opposed spins and no net moment, and the values are for another.", "The electrons with a U may settle in several states, and this is the lowest that a search found in this cell."]}}